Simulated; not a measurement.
{"formula": "MgZn7O8", "space_group": "P3m1", "property": "Seebeck coefficient against doping and temperature", "of": {"carriers": "electrons"}, "method": {"name": "Boltzmann equation at a constant relaxation time, on r²SCAN's bands with spin–orbit coupling", "program": "The DFT code and BoltzTraP2 26.3.1"}, "notes": ["BoltzTraP2 interpolated the bands from 66 k-points that symmetry leaves distinct, and misses further points near the edges by about 1 meV.", "Each mass is that of one parabolic band with as many electrons and the same conductivity or Seebeck coefficient.", "The values without an axis are for grains of all orientations side by side.", "While one sign of carrier conducts, the coefficient depends on how the relaxation time changes with energy, and not on its length. The second set of values has scattering in proportion to the density of states, which in doped crystals missed measurements by more, nearly always falling short, and sometimes had the wrong sign.", "The highest power factor is sought among the dopings of 10¹⁷ to 10²¹ per cm³ that give the coefficient the carriers' own sign, and leave the Fermi level within 0.5 eV of the gap.", "Doping only moves the Fermi level in the static crystal's bands, which is crude at 10²¹ per cm³. Phonon drag and polarons are left out, and whether the crystal can be so doped or so heated isn't calculated.", "The remaining notes are on the crystal's structure and ground state.", "The gap of an oxide of Zn, Cd, In or tetravalent Sn in r²SCAN is often half the real one."], "caution": "Some of these results are doubtful; see the notes after them.", "values": {"net_doping_per_cm3": [1e+18, 1e+19, 1e+20, 1e+21], "seebeck_coefficient_microvolt_per_K": {"300 K": [-304, -129, -35, null], "600 K": [-396, -207, -69, null], "900 K": [-451, -258, -100, null]}, "seebeck_coefficient_with_scattering_by_density_of_states_microvolt_per_K": {"300 K": [-254, -91, -16, null], "600 K": [-342, -157, -35, null], "900 K": [-395, -204, -56, null]}, "seebeck_coefficient_by_axis_microvolt_per_K": {"a": {"300 K": [-304, -129, -35, null], "600 K": [-396, -206, -69, null], "900 K": [-451, -258, -100, null]}, "c": {"300 K": [-305, -130, -35, null], "600 K": [-396, -207, -70, null], "900 K": [-452, -259, -101, null]}}, "conductivity_over_relaxation_time_1e18_per_ohm_m_s": {"300 K": [0.12, 1.1, 9.6, null], "600 K": [0.11, 1.1, 9.4, null], "900 K": [0.11, 1.0, 9.2, null]}, "conductivity_over_relaxation_time_by_axis_1e18_per_ohm_m_s": {"a": {"300 K": [0.12, 1.1, 9.5, null], "600 K": [0.11, 1.1, 9.4, null], "900 K": [0.11, 1.0, 9.1, null]}, "c": {"300 K": [0.12, 1.1, 9.6, null], "600 K": [0.11, 1.1, 9.5, null], "900 K": [0.11, 1.0, 9.3, null]}}, "undoped_seebeck_coefficient_microvolt_per_K": {"900 K": -689}, "undoped_seebeck_coefficient_with_scattering_by_density_of_states_microvolt_per_K": {"900 K": -832}, "undoped_seebeck_coefficient_by_axis_microvolt_per_K": {"a": {"900 K": -675}, "c": {"900 K": -719}}, "undoped_conductivity_over_relaxation_time_1e18_per_ohm_m_s": {"900 K": 0.00069}, "undoped_conductivity_over_relaxation_time_by_axis_1e18_per_ohm_m_s": {"a": {"900 K": 0.0007}, "c": {"900 K": 0.00068}}, "undoped_carriers_of_each_sign_per_cm3": {"900 K": 5900000000000000.0}, "fermi_level_above_the_conduction_band_bottom_eV": {"300 K": [-0.02, 0.06, 0.3, null], "600 K": [-0.11, 0.03, 0.29, null], "900 K": [-0.21, -0.02, 0.28, null]}, "conductivity_mass_in_electron_masses": {"300 K": [0.24, 0.25, 0.29, null], "600 K": [0.25, 0.26, 0.3, null], "900 K": [0.27, 0.27, 0.31, null]}, "seebeck_mass_in_electron_masses": {"300 K": [0.23, 0.23, 0.25, null], "600 K": [0.23, 0.24, 0.26, null], "900 K": [0.24, 0.24, 0.26, null]}, "highest_power_factor_over_relaxation_time_1e10_W_per_m_K2_s": {"300 K": 1.9, "600 K": 5.3, "900 K": 9.6}, "doping_at_that_power_factor_per_cm3": {"300 K": 1e+19, "600 K": 3e+19, "900 K": 6e+19}, "seebeck_coefficient_at_that_power_factor_microvolt_per_K": {"300 K": -132, "600 K": -134, "900 K": -133}, "gap_of_these_bands_eV": 1.52}, "structure": {"cell": {"a": 6.478, "c": 5.199}, "sites": [["Mg", "1a", 0, 0, 0], ["Zn", "1b", "1/3", "2/3", 0.4987], ["Zn", "3d", 0.5007, 0.4993, 0.998], ["Zn", "3d", 0.8332, 0.1668, 0.5005], ["O", "1a", 0, 0, 0.3792], ["O", "1b", "1/3", "2/3", 0.8799], ["O", "3d", 0.5001, 0.4999, 0.3796], ["O", "3d", 0.8342, 0.1658, 0.8809]], "relaxed_in": "r²SCAN", "starting_structure": "a calculated one from the Materials Project"}, "ground_state": {"method": "r²SCAN", "program": "dft", "energy_above_hull_meV_per_atom": 12, "magnetic_order": "none"}, "notes_on_the_results": {"notes": ["The bands have a gap of 1.52 eV, against a gap of 1.54 eV without spin–orbit coupling.", "Within 0.3 eV of their bottom, the conduction bands have minima at Γ (one valley).", "The undoped values hang on the gap, and the coefficient above all on the assumption that electrons and holes have the same relaxation time. At 900 K they hold only for a perfect crystal, since a real one's defects can outnumber so few carriers. At 900 K the coefficient can be tens of μV/K off, since the sums count no state over 18 kT from the Fermi level. At 300 and 600 K the gap is too wide for the sums to give them.", "A null Seebeck coefficient at one doping is where the Fermi level would lie over 0.5 eV beyond the gap, which wasn't calculated."], "on_the_method": {"known_error": "In our only tests with gaps over 1 eV in r²SCAN, on three oxides and TiCoSb, whose gaps reach 2.2 eV, it fell short of all 14 measured coefficients, typically by a third."}}, "run_times": {"this_property": ["r²SCAN+SOC single point with band energies, 3 runs (16 atoms, 60 k-points): from 15 s (bands at 18 k-points) to 26 s (bands at 31 k-points) on 16 vCPUs, summing to 58 s.", "BoltzTraP2, band interpolation and Boltzmann transport (16 atoms, 22 bands, 66 irreducible k-points): 7 s on 4 vCPUs (Intel Xeon).", "BoltzTraP2, band interpolation and search for valleys (16 atoms, 22 bands, 66 irreducible k-points): 3 s on 4 vCPUs (Intel Xeon).", "Together these used 16 vCPU-minutes."]}}